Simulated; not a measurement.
{"formula": "Na6MgS4", "space_group": "P6_3mc", "property": "point defect", "of": {"defect": "Na on Mg's site"}, "method": {"name": "r²SCAN supercell at one k-point, searched from several starting structures in PBEsol, corrected for its size, and set against HSE06's band edges", "program": "VASP 6.6.1, with our DFT code for the band edges and the permittivity, and pydefect 0.10.1 for the correction", "known_error": "This sort of defect wasn't checked systematically, but donors' levels deeper than 0.1 eV were 0.4 eV from measured ones on average, and anion vacancies' 0.6 eV, and localised holes were up to 0.8 eV too deep; formation energies were 0.5 eV off for Schottky and Frenkel pairs, nearly all in halides, and a like calculation of neutral oxygen vacancies was 0.8 eV off."}, "notes": ["Aligned by the mean electrostatic potential, HSE06's valence-band top lies 0.42 eV below r²SCAN's, and its conduction-band bottom 0.04 eV below r²SCAN's, whose gap is 3.18 eV with the supercell's settings. Unless it is said below, a deep level stays put while those edges move, so its depth changes by that edge's shift.", "This Na has no valence electron left to give once the defect's charge is −1, so at +1 the further holes are on the host's atoms. Only the nearest neighbours are listed, so longer bonds may be left out. HSE06 often makes so wide a gap too narrow, by a few tenths of an eV or, in the widest, by over 2 eV, so levels may lie further from one edge or both than is given, and one just inside the true gap may be missed. The edges' error also passes into the formation energies of charged states, and of those with a shallow or localised carrier.", "The remaining notes are on the crystal's structure and ground state.", "The gap in r²SCAN is typically 20 to 30% too narrow, by our tests."], "caution": "Some of these results are doubtful; see the notes after them.", "values": {"host_band_gap_eV": 3.56, "stable_charges": [1, 0, -1], "transition_levels": [{"charges": "+1/0", "above_valence_band_eV": null, "below_conduction_band_eV": null}, {"charges": "0/-1", "above_valence_band_eV": 1.13, "below_conduction_band_eV": 2.43, "kind": "hole localised at the defect"}], "formation_energy_with_fermi_level_at_valence_band_top_eV": {"+1": 0.88, "0": 1.23, "-1": 2.36}, "formation_energy_with_fermi_level_in_mid_gap_eV": 0.58, "growth_for_these_energies": {"favours_the_defect": "most", "chemical_potentials_from_elements_at_0_K_eV": {"Na": -1.81, "Mg": -3.26}, "in_equilibrium_with": ["solid Na₂S₂ from the Materials Project", "solid Na₂S from the Materials Project"]}, "opposite_growth": {"chemical_potentials_from_elements_at_0_K_eV": {"Na": -0.23, "Mg": 0.0}, "in_equilibrium_with": ["elemental Mg", "solid Na₂Mg₂S₃ from OQMD"], "adds_to_formation_energy_eV": 1.68}, "unpaired_electrons": {"+1": 0, "0": 1, "-1": 0}, "capture_of_a_carrier": {"charge_before": 0, "captures": "electron", "zero_phonon_line_eV": 2.43, "relaxation_energy_eV": 0.72, "mean_phonon_energy_meV": 26, "huang_rhys_factor": 27.6, "classical_barrier_to_nonradiative_capture_eV": 1.02, "emission_peak_if_radiative_eV": 1.71, "emission_width_at_300_K_eV": 0.47}}, "structure": {"cell": {"a": 9.001, "c": 6.933}, "sites": [["Na", "6c", 0.146, 0.854, 0], ["Na", "6c", 0.467, 0.533, 0.3301], ["Mg", "2b", "1/3", "2/3", 0.713], ["S", "2b", "1/3", "2/3", 0.0632], ["S", "6c", 0.1856, 0.8144, 0.6041]], "relaxed_in": "r²SCAN", "starting_structure": "a guess, made by putting other elements into another crystal's structure, and relaxing or resizing it with learned potentials"}, "ground_state": {"method": "r²SCAN", "program": "our DFT code", "energy_above_hull_meV_per_atom": 0, "magnetic_order": "none"}, "notes_on_the_results": {"notes": ["Charges from +3 to −1 were calculated, in a supercell of 66 atoms whose images lie 11.4 Å apart. There, at one mean-value k-point, away from Γ, VASP relaxed 16 defect structures with PBEsol, and then, with r²SCAN, the best at each charge that the defect held. A relaxation stops, often at its first step in the second functional, once it is predicted to gain under 4 meV more in the first or 8 meV in the second, and that gain is counted. One that runs out of steps may have up to 50 meV left. The size correction (after Kumagai and Oba) uses a static permittivity of 7.9.", "The level (+1/0) isn't settled, since if the localised hole comes out too deep, it comes out too near the valence band. The crossing (+1/−1) doesn't depend on that, and lies 0.74 eV above the valence-band top. At the level (0/−1) the hole is localised on a pair of S that were 4.20 Å apart. Its energy is taken from the orbital that it empties, in the distorted cell with that orbital filled, since r²SCAN would spread it out, and moves with the valence-band top from r²SCAN to HSE06.", "At a charge of −1, it has 4 S at 2.61 Å and 3 Na at 3.15 Å, where Mg had 4 S at 2.42 Å and 3 Na at 3.22 Å. At a charge of +1, it has 4 S at 2.52 to 2.63 Å, where Mg had 4 S at 2.42 Å, and lies 0.4 Å off the site, and 2 S atoms have moved 1.0 to 1.2 Å off their sites, and two S have formed a bond of 2.15 Å. At a charge of 0 the defect has the localised hole. It is shared by two S, which close from 4.20 to 3.83 Å and hold 59% and 30% of its orbital.", "At a charge of 0 the defect can capture an electron from the conduction-band bottom, which frees 2.43 eV. The atoms then move, by 3.4 amu^½ Å in mass-weighted distance, and give 0.72 eV to phonons, so the emission peaks at 1.71 eV. Of that relaxation, 0.28 eV is the correction for the cell's size, mostly for the ions' polarisation beyond it. The motion and its forces are only those within the cell. By the forces that set off that motion, the phonons' mean energy is 26 meV, and so the Huang–Rhys factor is 28. That makes the band 0.32 eV wide at half its height in the cold, and 0.47 eV at 300 K. The two states' parabolas cross 1.0 eV up, which is the classical barrier to capture without light. Any error in HSE06's gap passes into these energies. Stiff modes rule the phonons' mean energy, so the Huang–Rhys factor is a lower bound. In our tests in GaN, this method's emission peaks were 0.15 to 0.9 eV too low.", "By this method a hole also traps itself in the perfect crystal, by 0.40 eV, so no more than the rest of its depth binds it to the defect.", "These numbers aren't settled, and are only for information. Counted from the valence-band top, the runs put the level (+1/0) at 0.35 eV.", "With the Fermi level less than 1.20 eV below the conduction-band bottom its energy is below zero, so it would form until it had pushed the Fermi level back."]}, "run_times": {"this_property": ["Our DFT code, r²SCAN single point (22 atoms, 36 k-points): 21 s on 4 vCPUs (Intel Xeon).", "Our DFT code, HSE06 single point (22 atoms, 12 k-points): 41 s on 16 vCPUs (Intel Xeon).", "Our DFT code, r²SCAN single point with band energies (22 atoms, 80 k-points, bands at 4 k-points): 26 s on 4 vCPUs (Intel Xeon).", "Our DFT code, r²SCAN DFPT Γ-point phonons, permittivity and Born charges with their ground state (22 atoms, 36 k-points, further k-points of its own for the field's response): 86 s on 16 vCPUs (Intel Xeon).", "pydefect, finite-size charge corrections, 24 runs: 2 to 9 s each on 4 vCPUs, summing to 71 s.", "Its runs, timed or not, include those on the perfect crystal, and any on an element, but not those behind its hull of competing phases."]}}